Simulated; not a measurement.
{"formula": "C4H4Mn3O10P2", "space_group": "P-1", "property": "magnetic ground state among collinear orders", "method": {"name": "r²SCAN+U+rVV10 (U = 1.7 eV on Mn)", "program": "dft", "known_error": "On oxides and halides with a U in our tests, it told rightly whether a magnet has a net moment or is an antiferromagnet in 158 of 184, missed measured ordered moments by 0.3 μB on average, and gave an order to 10 of 11 that really have none. Its competing phases and elements may have used one too. Put on one zero, their energies agreed within 0.13 meV per atom in nine of ten, but about one magnetic run in fifty ended in another state."}, "notes": ["The moments are spins alone, and a site's is that within a sphere whose radius is about 0.4 of its atom's shortest bond.", "A label such as Mn1 counts that element's sites, in the structure's order.", "In our tests on oxides of divalent Mn or Ni, the gap in r²SCAN with a U was mostly too narrow, by up to 1.8 eV."], "caution": "Some of these results are doubtful; see the notes after them.", "structure": {"cell": {"a": 6.399, "b": 8.325, "c": 9.975, "alpha": 106.95, "beta": 96.44, "gamma": 101.45}, "sites": [["Mn", "2i", 0.0979, 0.3225, 0.4499], ["Mn", "2i", 0.1941, 0.9425, 0.8783], ["Mn", "2i", 0.3901, 0.1179, 0.6168], ["H", "2i", 0.0335, 0.3175, 0.9278], ["H", "2i", 0.1015, 0.5825, 0.1803], ["H", "2i", 0.4371, 0.6349, 0.847], ["H", "2i", 0.4652, 0.5035, 0.292], ["C", "2i", 0.1053, 0.7015, 0.154], ["C", "2i", 0.2309, 0.2743, 0.1665], ["C", "2i", 0.3185, 0.7577, 0.108], ["C", "2i", 0.4609, 0.3695, 0.2336], ["P", "2i", 0.0742, 0.8584, 0.3153], ["P", "2i", 0.4237, 0.7183, 0.6363], ["O", "2i", 0.0157, 0.0134, 0.2825], ["O", "2i", 0.0806, 0.3167, 0.2332], ["O", "2i", 0.1117, 0.2296, 0.6252], ["O", "2i", 0.1831, 0.1551, 0.0492], ["O", "2i", 0.202, 0.5955, 0.5612], ["O", "2i", 0.2872, 0.907, 0.4211], ["O", "2i", 0.3257, 0.827, 0.0119], ["O", "2i", 0.3926, 0.897, 0.7164], ["O", "2i", 0.4199, 0.2775, 0.4685], ["O", "2i", 0.4862, 0.7335, 0.1714]], "relaxed_in": "r²SCAN+U+rVV10 (U = 1.7 eV on Mn)", "starting_structure": "a measured one from the Crystallography Open Database"}, "values": {"magnetic_order": "ferrimagnetic", "kind_of_order_is_decided_in_this_method": false, "net_moment_μB_per_formula_unit": 5.0, "magnetisation_T": 0.24, "site_moments_μB": {"Mn1": 4.22, "Mn2": -4.16, "Mn3": 4.19, "O3": 0.04, "O5": 0.04, "O6": 0.04, "O9": 0.04}, "list_of_orders": [{"order": "spins opposed in all of the Mn3–Mn3 pairs at 3.23 Å, none of the Mn1–Mn1 pairs at 3.37 Å, all of the Mn1–Mn3 pairs at 3.37 Å, all of the Mn1–Mn2 pairs at 3.44 Å and all of the Mn2–Mn3 pairs at 3.57 Å", "energy_meV_per_magnetic_atom": -4.2}, {"order": "spins opposed in all of the Mn3–Mn3 pairs at 3.23 Å, all of the Mn1–Mn1 pairs at 3.37 Å, all of the Mn1–Mn3 pairs at 3.37 Å, all of the Mn1–Mn2 pairs at 3.44 Å and all of the Mn2–Mn3 pairs at 3.57 Å", "energy_meV_per_magnetic_atom": -4.1}, {"order": "spins opposed in none of the Mn3–Mn3 pairs at 3.23 Å, all of the Mn1–Mn1 pairs at 3.37 Å, none of the Mn1–Mn3 pairs at 3.37 Å, all of the Mn1–Mn2 pairs at 3.44 Å and all of the Mn2–Mn3 pairs at 3.57 Å", "energy_meV_per_magnetic_atom": -4.0}, {"order": "the ground state's order (spins opposed in none of the Mn3–Mn3 pairs at 3.23 Å, none of the Mn1–Mn1 pairs at 3.37 Å, none of the Mn1–Mn3 pairs at 3.37 Å, all of the Mn1–Mn2 pairs at 3.44 Å and all of the Mn2–Mn3 pairs at 3.57 Å)", "energy_meV_per_magnetic_atom": -4.0}, {"order": "parallel spins", "energy_meV_per_magnetic_atom": 0}]}, "ground_state": {"method": "r²SCAN+U+rVV10", "program": "dft", "energy_above_hull_meV_per_atom": 130}, "notes_on_the_results": {"notes": ["By their coarse meshes of k-points, the list's energies can be several meV off.", "The magnetic order is undecided, since the lowest states are too close to rank with confidence. One of them has opposed spins and no net moment, and the values are for another. Spins are parallel out to 3.37 Å, and opposed in all of the Mn1–Mn2 pairs at 3.44 Å and in all of the Mn2–Mn3 pairs at 3.57 Å.", "No state is clearly lower than this one, of those found from 42 collinear starts. The list's distances and energies, per Mn, are from rougher runs with fewer k-points, on the structure relaxed from parallel spins. With the full k-points, and relaxed only where that promised a gain, this state lies 4.0 meV per Mn below parallel spins. Relaxing this order promised next to no gain, so its structure is the one to which the parallel start relaxed. The gap depends on the order: in r²SCAN+U+rVV10 and on the same k-points, another state, with opposed spins and no net moment, has a gap that is 0.18 eV wider. The list leaves out further states, from −3.6 up."]}}